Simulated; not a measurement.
{"formula": "Cs3AuSi4", "space_group": "Pmmn", "property": "band gap", "method": {"name": "HSE06, without phonons or spin–orbit coupling, but for the values that name the coupling", "program": "dft", "known_error": "In our tests on 150 semiconductors to which it gave 1 to 4 eV, HSE06 missed the measured gap by 0.3 eV on average, and was up to about 1 eV too narrow in ionic ones."}, "notes": ["HSE06's band edges were sought on its k-mesh, at points where the ground state's bands lie at or near their edges, and where its own levels pointed to a narrower gap. So a place that symmetry doesn't fix is usually taken from those bands, and is only rough.", "The change that spin–orbit coupling makes to the gap is from HSE06 made self-consistent with it.", "In our tests on 16 gaps under 4 eV, HSE06 with the coupling was 0.2 eV narrower than measured on average, and it can be 1 eV narrower in an ionic crystal.", "Coordinates of k are in the reciprocal axes of the conventional cell."], "structure": {"origin_choice": 2, "cell": {"a": 7.272, "b": 13.105, "c": 5.953}, "sites": [["Cs", "2a", 0.25, 0.25, 0.0661], ["Cs", "4e", 0.25, 0.0195, 0.6491], ["Au", "2b", 0.25, 0.75, 0.7984], ["Si", "4e", 0.25, 0.6525, 0.1642], ["Si", "4f", 0.5757, 0.25, 0.57]], "relaxed_in": "r²SCAN", "starting_structure": "a calculated one, made by putting other elements into a structure from the Materials Project or the Crystallography Open Database and relaxing it with the learned potential PET-OMat"}, "values": {"band_gap_eV": 1.29, "gap_type": "indirect", "valence_top_at": "near k = (0.24, 0, 0)", "conduction_bottom_at": "zone-boundary point k = (0.5, 0.5, 0)", "least_direct_gap_eV": 1.43, "least_direct_gap_at": "near k = (0.33, 0.44, 0)", "band_gap_with_spin_orbit_eV": 1.2, "least_direct_gap_with_spin_orbit_eV": 1.34}, "ground_state": {"method": "r²SCAN", "program": "dft", "energy_above_hull_meV_per_atom": 0, "band_gap_eV": 1.02, "band_gap_with_spin_orbit_eV": 0.93, "magnetic_order": "none"}, "run_times": {"this_property": ["HSE06 single point with band energies (16 atoms, 24 k-points, bands at 8 k-points): 16 s on 32 vCPUs (AMD EPYC).", "HSE06 single point with band energies (16 atoms, 8 k-points, bands at 3 k-points): 19 s on 16 vCPUs (Intel Xeon).", "HSE06+SOC single point with band energies (16 atoms, 8 k-points, bands at 3 k-points): 1.8 min on 32 vCPUs (Intel Xeon).", "Together these used 72 vCPU-minutes."]}}